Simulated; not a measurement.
{"formula": "Tb3Co2Ge4", "space_group": "C2/m", "property": "magnetic moments under pressure", "method": {"name": "r²SCAN, from cells of slightly less and more volume with the shape and atoms relaxed, at 0 K", "program": "our DFT code", "known_error": "In our tests of r²SCAN on three strongly magnetic metals, the net moment's fall with pressure was within 12% of the measured one in two of them, but three times too small in YFe₂, and in 29 crystals whose d ln m/d ln V was 1 or more, another meta-GGA found no magnetic order in half, and typically differed by a factor of two in the rest; none of those tests used our PAW files with 4f in the core."}, "notes": ["The remaining notes are on the crystal's structure and ground state.", "Tb is calculated as trivalent, with its 4f electrons held in the core, so their moment and levels are left out. Its PAW file is pslibrary's, regenerated with an added f projector that was set by agreement with VASP.", "r²SCAN puts the magnetic metals Cr, Fe and Co too low in energy beside many of their compounds, so one that has been made can seem unstable, most of all where that element is among its competing phases.", "A non-collinear magnetic order, of which none was calculated, may be lower.", "r²SCAN can give a metal moments that are too large, or that the real one lacks, and can choose the wrong order."], "structure": {"cell": {"a": 10.646, "b": 4.16, "c": 8.059, "beta": 107.89}, "sites": [["Tb", "2a", 0, 0, 0], ["Tb", "4i", 0.3752, 0, 0.3089], ["Co", "4i", 0.3105, 0, 0.6339], ["Ge", "4i", 0.0981, 0, 0.3999], ["Ge", "4i", 0.2898, 0, 0.9209]], "relaxed_in": "r²SCAN", "starting_structure": "a calculated one from the Materials Project"}, "values": {"log_moment_slope_with_log_volume": 1.92, "hydrostatic_bulk_modulus_GPa": 97.8}, "ground_state": {"method": "r²SCAN", "program": "our DFT code", "energy_above_hull_meV_per_atom": 16, "magnetic_order_without_4f_moments": "antiferromagnetic"}, "notes_on_the_results": {"notes": ["With 2% less and more volume (steps of 0.02 in ln V), and the shape and atoms relaxed, in the same magnetic order, the pressure changes by +2.04 and −1.87 GPa, which is a bulk modulus of 97.8 GPa. Each 1% of volume changes a by 0.40%, b by 0.26% and c by 0.35%, and the angles too.", "The integral of the spin density's size, which is 0.36 μB per atom, changes by −3.95% when squeezed and by +3.75% when stretched, so d ln m/d ln V is 1.92."]}, "run_times": {"this_property": ["Our DFT code, r²SCAN relaxation in a fixed cell, 9 runs (18 atoms, 270 k-points, spin-polarised): from 64 s (2 steps) to 2.9 min (4 steps) on 16 vCPUs, summing to 17 min."]}}